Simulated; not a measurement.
{"property": "how strain changes a point defect's energies", "host": "L1₂ Al3Sc", "formula": "Al3Sc", "defect": "Mg on a site of Sc", "symbol": "Mg_Sc", "method": "Plane-wave PAW DFT, in a supercell of 108 sites with 6×6×6 k-points, Methfessel–Paxton smearing of 0.2 eV and the defect's own symmetry, at 0 K and without vibrations, dispersion or spin–orbit coupling. It started on that site and was rattled and relaxed, and no other site was searched. PBEsol relaxed the atoms to 0.005 eV/Å without strain, and to 0.01 at each strain of the series. r²SCAN and RPBE each moved the atoms again, without strain. Each method has its own lattice and elastic constants, and its cutoff's middle is 390 eV in PBEsol, 450 eV in r²SCAN and 390 eV in RPBE. Each relaxed cell was searched for lower electronic states of that symmetry. A strained one starts from the unstrained structure and magnetic order, so another form may come lower under strain. Dipoles come from the stress less the perfect supercell's, averaged over the defect's own symmetry.", "known_error": "On about 4×4×4 k-points the main method (PBEsol, or RPBE in Fe, Co and Ni) missed 63 measured volumes of solutes and vacancies in elemental metals by just over 25% of their mean size on average, with every clear sign right, which narrowly fails a mark that was set beforehand. It was worst in iron and for both vacancies that were checked, whose contractions came out about twice the measured ones. No compound was checked. The series' departures from straight lines depend on the k-mesh, and are unsure.", "definitions": "Strain and stress are positive in tension. The conventional cell's a lies along x and its b in the plane of x and y, and tensors are listed as xx, yy, zz, yz, xz and xy. The elastic dipole is minus the formation energy's slope in the strain, with the atoms' chemical potentials fixed. The relaxation volume is that energy's slope in the pressure, where 1 Å³ is 6.24 meV/GPa. It's the crystal's change of volume at a fixed number of sites. An atom's listed neighbours are only its nearest, and may leave out bonds that are over about a tenth longer. Under biaxial strain the crystal is a film on the named plane with a free face, and under uniaxial stress a bar along the named direction with free sides, both by linear elasticity.", "notes": [], "host_crystal": {"space_group": "Pm-3m", "a_b_c_Å": {"PBEsol": [4.071, 4.071, 4.071], "r²SCAN": [4.086, 4.086, 4.086], "RPBE": [4.138, 4.138, 4.138]}, "volume_per_atom_Å3": {"PBEsol": 16.87, "r²SCAN": 17.06, "RPBE": 17.71}, "bulk_modulus_GPa": {"PBEsol": 92, "r²SCAN": 94, "RPBE": 83}, "elastic_constants_in_PBEsol_GPa": {"C11": 192, "C12": 42, "C44": 78}}, "structure_in_PBEsol": {"point_group_within_0.04_Å": "m-3m", "in_words": "One Mg has 12 Al at 2.88 Å, and lies on a site of Sc, which in the perfect crystal has 12 neighbours at a mean 2.88 Å.", "nearest_atoms_Å": ["Mg 0.00 0.00 0.00", "Al 0.00 2.04 2.04", "Al 2.04 0.00 2.04", "Al 2.04 2.04 0.00", "Al 0.00 -2.04 -2.04", "Al -2.04 -2.04 0.00", "Al 0.00 2.04 -2.04", "Al 2.04 0.00 -2.04", "Al -2.04 0.00 2.04", "Al -2.04 2.04 0.00", "Al -2.04 0.00 -2.04", "Al 0.00 -2.04 2.04", "Al 2.04 -2.04 0.00"]}, "Bader_charges_and_volumes_in_PBEsol": "Mg +1.51 e and 6.1 Å³; the perfect host's Al -0.36 e and 18.4 Å³; the perfect host's Sc +1.09 e and 12.2 Å³", "elastic_dipole_eV": {"PBEsol": [1.4, 1.4, 1.4, 0.0, 0.0, 0.0], "r²SCAN": [0.7, 0.7, 0.7, 0.0, 0.0, 0.0], "RPBE": [1.1, 1.1, 1.1, 0.0, 0.0, 0.0]}, "relaxation_volume_Å3": {"PBEsol": 2.4, "r²SCAN": 1.2, "RPBE": 2.2}, "slopes_of_the_formation_energy": {"meV_per_%_of_biaxial_strain": {"(0 0 1)": {"PBEsol": -22, "r²SCAN": -11, "RPBE": -18}}, "meV_per_%_of_strain_under_uniaxial_stress": {"[1 0 0]": {"PBEsol": -9, "r²SCAN": -5, "RPBE": -7}}}, "agreement_of_the_methods": "Each of the defect's volumes and slopes has 3 methods. Of the 3 that aren't close to zero, they agree on every sign, and their range is a median 47% of the largest size.", "series_in_PBEsol": {"hydrostatic_pressure": {"volume_change_%": [-1.5, 0.0, 1.5], "pressure_GPa": [1.42, 0.0, -1.33], "defect": {"change_in_formation_energy_meV": [20, 0, -22], "mean_distance_from_Mg_to_its_12_nearest_Al_Å": [2.865, 2.879, 2.893]}}, "biaxial_strain_on_(0 0 1)": {"strain_%": [-2.0, -1.0, 0.0, 1.0, 2.0], "stress_GPa": [-4.75, -2.26, 0.0, 2.05, 3.88], "volume_change_per_unit_strain": 1.56, "defect": {"change_in_formation_energy_meV": [27, 18, 0, -25, -58], "mean_distance_from_Mg_to_its_12_nearest_Al_Å": [2.848, 2.864, 2.879, 2.894, 2.91]}}, "uniaxial_stress_along_[1 0 0]": {"strain_%": [-1.0, 0.0, 1.0], "stress_GPa": [-1.79, 0.0, 1.74], "volume_change_per_unit_strain": 0.64, "defect": {"change_in_formation_energy_meV": [7, 0, -11], "mean_distance_from_Mg_to_its_12_nearest_Al_Å": [2.872, 2.879, 2.885]}}}, "run_times": ["PBEsol relaxation, in the DFT code (108 atoms): 16 s on 32 vCPUs (AMD EPYC).", "PBEsol relaxation and search for lower states of the perfect supercell, in the DFT code (108 atoms): 32 s on 32 vCPUs (AMD EPYC).", "PBEsol relaxation and search for lower states, in the DFT code (108 atoms): 286 s on 32 vCPUs (Intel Xeon).", "PBEsol relaxations and searches for lower states under strain of the perfect supercell, in the DFT code, 3 runs (108 atoms): 64 to 221 s each on 32 vCPUs (AMD EPYC).", "PBEsol relaxations and searches for lower states under strain, in the DFT code, 3 runs (108 atoms): 182 to 782 s each on 32 vCPUs (AMD EPYC, Intel Xeon).", "r²SCAN relaxation and search for lower states of the perfect supercell, in the DFT code (108 atoms): 53 s on 32 vCPUs (AMD EPYC).", "r²SCAN relaxation and search for lower states, in the DFT code (108 atoms): 134 s on 32 vCPUs (AMD EPYC).", "RPBE relaxation and search for lower states of the perfect supercell, in the DFT code (108 atoms): 46 s on 32 vCPUs (AMD EPYC).", "RPBE relaxation and search for lower states, in the DFT code (108 atoms): 90 s on 32 vCPUs (Intel Xeon)."]}